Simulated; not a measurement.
{"formula": "WMo3Se4S4", "space_group": "P3m1", "property": "refractive index and optical absorption", "method": {"name": "r²SCAN+rVV10 by independent particles, moved to HSE06's gap, without excitons, local fields, phonons or spin–orbit coupling", "program": "dft", "known_error": "In our tests on 54 crystals with direct gaps over 1.2 eV, it missed the refractive index measured below the gap by 3% on average, while Abbe numbers were about a quarter too high, and absorption near the edge was often only half the measured."}, "notes": ["Local fields would lower the index and the absorption most for light polarised perpendicular to its layers. In our tests on four layered semiconductors, that index less the one within the layers was 0.2 to 0.6 too high, so a large birefringence may be half the real one, and a small one many times too small or of the wrong sign. If p, d or f levels of W form a band edge, spin–orbit coupling mixes them, which can brighten a weak or forbidden transition, though not one that parity forbids, and can shrink the spread between polarisations."], "caution": "Some of these results are doubtful; see the notes after them.", "structure": {"cell": {"a": 3.235, "c": 25.587}, "sites": [["W", "1a", 0, 0, 0], ["Mo", "1a", 0, 0, 0.4911], ["Mo", "1b", "1/3", "2/3", 0.2416], ["Mo", "1b", "1/3", "2/3", 0.7497], ["Se", "1a", 0, 0, 0.6839], ["Se", "1a", 0, 0, 0.8154], ["Se", "1b", "1/3", "2/3", 0.4254], ["Se", "1b", "1/3", "2/3", 0.5569], ["S", "1a", 0, 0, 0.1815], ["S", "1a", 0, 0, 0.3017], ["S", "1b", "1/3", "2/3", 0.0602], ["S", "1b", "1/3", "2/3", 0.9397]], "relaxed_in": "r²SCAN+rVV10", "starting_structure": "a calculated one from the Alexandria database"}, "values": {"refractive_index_at_long_wavelengths": 3.54, "electronic_permittivity": 12.5, "refractive_index_at_589_nm": 4.51, "refractive_index_at_589_nm_by_polarisation": {"across c": 5.01, "along c": 3.32}, "birefringence_at_long_wavelengths": 0.77, "birefringence_at_589_nm": 1.695, "abbe_number": null, "onset_of_direct_absorption_at_1_per_μm_eV": 1.85, "onset_above_band_gap_eV": 0.92, "onset_of_direct_absorption_at_10_per_μm_eV": 2.09, "direct_absorption_at_589_nm_per_μm": 11, "efficiency_of_an_ideal_solar_cell_0.5_μm_thick_by_direct_absorption_percent": 11.2}, "ground_state": {"method": "r²SCAN+rVV10", "program": "dft", "energy_above_hull_meV_per_atom": 14, "magnetic_order": "none"}, "notes_on_the_results": {"notes": ["Every transition is moved up by 0.25 eV, which makes the least direct gap 1.07 eV, as in HSE06. The band gap in HSE06 is 0.93 eV, and without phonons nothing is absorbed between the two.", "The transition across r²SCAN+rVV10's least direct gap, at K, is forbidden or nearly so: its Kane energy 2|p|²/m is under 0.01 eV. The first transition at that point whose mean Kane energy is 1 eV or more lies 0.79 eV higher.", "Direct absorption that is under 1 per μm, but can still matter in a thick piece, begins at the least direct gap of 1.07 eV.", "Some polarisation reaches 1 per μm at 1.84 eV, and at 2.43 eV all of them do, a spread of 0.59 eV. By axis, it is first reached at 1.84 eV across c and 2.43 eV along c.", "Up to 8 eV, the mean ε₂, smoothed, has peaks of 17 at 3.0 eV and 14 at 5.6 eV.", "Light of 589 nm lies above the direct gap, so the index there is the real part of a complex one, which we haven't tested and which can change fast with the wavelength. The mean index rises by 0.1577 from 656 to 486 nm, for an Abbe number of 22.3, which doesn't count, since the crystal absorbs at or near those wavelengths.", "Sunlight (AM1.5G) offers 51.8 mA/cm² above the band gap of 0.93 eV, of which a film 500 nm thick on a mirror, with no reflection at its front, absorbs 19.7 by direct transitions. With only the radiative loss of a perfect absorber with that gap, a film's efficiency would be 11.2%.", "Spin–orbit coupling, which is left out, narrows the least direct gap by 0.10 eV, and may move the onsets by as much.", "The onsets share the error of HSE06's gap. In our tests on 27 semiconductors to which it gave under 1 eV, HSE06 missed the measured gap by 0.2 eV on average.", "The remaining notes are on the crystal's structure and ground state.", "At its size, the gap in r²SCAN+rVV10 is typically 20 to 40% too narrow, by our tests, and can be under half the real one."]}, "run_times": {"this_property": ["HSE06 single point with band energies (12 atoms, 144 k-points, bands at 4 k-points): 81 s on 16 vCPUs (AMD EPYC).", "HSE06 single point (12 atoms, 144 k-points): 2.7 min on 16 vCPUs (AMD EPYC).", "r²SCAN+rVV10 single point with independent-particle optics, 2 runs (12 atoms, 144 k-points): 41 s (1 k-point for the optics, 38 empty bands) and 11 min (66 empty bands) on 4 vCPUs (AMD EPYC).", "Together these used 1.9 vCPU-hours."]}}